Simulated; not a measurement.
{"formula": "RbTlAgF6", "space_group": "C2", "property": "effective masses", "method": {"name": "r²SCAN without spin–orbit coupling or phonons, as the bare bands' conductivity masses, averaged over each edge's carriers at 300 K", "program": "The DFT code and BoltzTraP2 26.3.1"}, "notes": ["A carrier's mass is the harmonic mean over directions.", "The distance to the next band is the least at one k-point, among the states within 0.1 eV of the edge.", "A density-of-states mass is that of one band with both spins which would hold as many carriers.", "The moments are held in their order, which a real crystal may have lost at 300 K. Another order, even of nearly the same energy, can halve or double a heavy mass.", "Values are capped at 50 mₑ. A heavier mass is only rough, and the interpolation's noise can make it far too light.", "Coordinates of k are in the reciprocal axes of the conventional cell.", "The remaining notes are on the crystal's structure and ground state.", "r²SCAN can choose the wrong magnetic order, or give one to a crystal that really has none."], "caution": "Some of these results are doubtful; see the notes after them.", "values": {"electron_mass_mₑ": 40, "electron_masses_by_direction_mₑ": {"at 9° from [101]": 28, "along b": 33, "at 11° from [10−1]": "over 50"}, "electron_density_of_states_mass_mₑ": 12, "effective_density_of_conduction_states_at_300_K_per_cm3": 1e+21, "conduction_bottom_at": "zone-boundary point k = (0, 1, 0.5)", "distance_to_the_next_conduction_band_of_its_spin_eV": 1.54, "distance_to_the_conduction_bottom_of_the_other_spin_eV": 1.58, "hole_mass_mₑ": 19, "hole_masses_by_direction_mₑ": {"at 5° from a": 7.4, "along b": "over 50", "at 5° from the normal to the ab plane": "over 50"}, "hole_density_of_states_mass_mₑ": 11, "effective_density_of_valence_states_at_300_K_per_cm3": 9.8e+20, "valence_top_at": "zone-boundary point k = (0, 0, 0.5)", "distance_to_the_next_valence_band_of_its_spin_eV": 0.24, "distance_to_the_valence_top_of_the_other_spin_eV": 0.08}, "structure": {"cell": {"a": 6.139, "b": 9.863, "c": 5.916, "beta": 92.45}, "sites": [["Rb", "2a", 0, 0, 0], ["Tl", "2b", 0, 0.664, 0.5], ["Ag", "2b", 0, 0.3225, 0.5], ["F", "4c", 0.1398, 0.4866, 0.6841], ["F", "4c", 0.1681, 0.7934, 0.7313], ["F", "4c", 0.1881, 0.1749, 0.6804]], "relaxed_in": "r²SCAN", "starting_structure": "a calculated one from the Alexandria database"}, "ground_state": {"method": "r²SCAN", "program": "dft", "energy_above_hull_meV_per_atom": 59, "magnetic_order": "ferromagnetic", "kind_of_order_is_decided_in_this_method": false}, "notes_on_the_results": {"notes": ["Electrons, whose edge lies at the zone-boundary point k = (0, 1, 0.5): 28.2 mₑ at 9° from [101], 32.8 along b and 110 at 11° from [10−1], with a harmonic mean of 40.0. Their density-of-states mass, that of one band with both spins which would hold as many carriers as all their valleys do, is 11.7 mₑ. At the edge's own wavevector, the next band of its spin lies 2.50 eV higher. Among the states within 0.1 eV of the edge, that vertical distance falls to about 1.54 eV. The other spin's edge lies about 1.58 eV higher.", "Holes, whose edge lies at the zone-boundary point k = (0, 0, 0.5): 7.43 mₑ at 5° from a, 90 along b and 110 at 5° from the normal to the ab plane, with a harmonic mean of 19.4. Their density-of-states mass, that of one band with both spins which would hold as many carriers as all their valleys do, is 11.5 mₑ. At the edge's own wavevector, the next band of its spin lies 1.09 eV lower. Among the states within 0.1 eV of the edge, that vertical distance falls to about 0.24 eV. The other spin's edge lies about 0.08 eV lower.", "The gap of these bands, 1.29 eV, is well under HSE06's, 3.10, so their edges may be other states than the real ones, or have other shapes.", "The remaining notes are on the crystal's structure and ground state.", "The magnetic order is undecided, since the lowest states are too close to rank with confidence.", "Without a U, the gap in r²SCAN of a compound with moments on an open d shell can be several times too narrow."], "on_the_method": {"known_error": "We have no test on magnets or on bands as narrow as its electrons' and holes', whose masses depend strongly on the functional, and whose real carriers often hop as small polarons."}}, "run_times": {"this_property": ["r²SCAN single point with band energies, 4 runs (9 atoms, 240 k-points, spin-polarised): from 31 s (bands at 90 k-points) to 58 s (bands at 320 k-points) on 16 vCPUs (Intel Xeon), summing to 3.0 min.", "BoltzTraP2, band interpolation and Boltzmann transport (9 atoms, 4 bands, 239 irreducible k-points): 3 s on 4 vCPUs (AMD EPYC).", "Together these used 48 vCPU-minutes."]}}